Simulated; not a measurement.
{"formula": "(NH4)2NaFeF6", "space_group": "Fm-3m", "property": "dielectric response", "method": {"name": "r²SCAN+U (U = 2.5 eV on Fe) finite displacements for the vibrations and the Born charges, by forces and Berry phases, and HSE06 perturbation theory for the electronic permittivity, at 0 K, in its magnetic order and averaged over that order's domains", "program": "dft", "known_error": "In our tests of this method on magnetic insulators in which HSE06 gave a value, most of them with a U, the electronic permittivity was typically 5% from the measured one (12 crystals, whose mean errors reached 10%), and the static one typically 7% (15, many measured at room temperature, whose mean errors reached 21%), but no tested crystal was molecular or hydrogen-bonded."}, "notes": ["Perturbation theory here doesn't take r²SCAN with spin, so the electronic permittivity is HSE06's, on the same structure.", "Harmonic stretches of bonds to H lie several per cent above the real ones.", "The indices and the reflectance, at normal incidence, hold well below the gap and above the vibrations, and the polarisability is by Clausius and Mossotti's relation.", "Tensors have x along a and y in the plane of a and b, and a Born tensor is that of the atom at its site's listed position, with a row for each direction of the field.", "The listed frequencies are harmonic, at Γ and transverse, with each degenerate set given once, and a negative one is imaginary. Stability away from Γ wasn't calculated.", "The remaining notes are on the crystal's structure and ground state.", "In our tests on five chlorides and bromides, the gap in r²SCAN with a U was up to 1.5 eV too narrow. We have tested no fluoride, whose gap may be several eV too narrow.", "r²SCAN+U can choose the wrong magnetic order, or give one to a crystal that really has none."], "caution": "Some of these results are doubtful; see the notes after them.", "values": {"static_permittivity": null, "electronic_permittivity": 2.13, "ionic_permittivity": null, "refractive_index": 1.46, "principal_refractive_indices": [1.459, 1.459, 1.459], "birefringence": 0.0, "reflectance_below_the_gap": 0.035, "electronic_polarisability_Å3_per_formula_unit": 10.1, "static_permittivity_tensor": null, "electronic_permittivity_tensor": [[2.13, 0, 0], [0, 2.13, 0], [0, 0, 2.13]], "born_charges_e": [{"site": "Na", "mean": 1.2}, {"site": "Fe", "mean": 3.06}, {"site": "N", "mean": -0.49}, {"site": "H", "mean": 0.43, "tensor": [[0.43, 0.14, 0.14], [0.14, 0.43, 0.14], [0.14, 0.14, 0.43]]}, {"site": "F", "mean": -1.12, "tensor": [[-1.52, 0, 0], [0, -0.92, 0], [0, 0, -0.92]]}], "infrared_active_frequencies_cm-1": [168, 192, 260, 475, 1432, 3494], "permittivity_that_each_adds": null, "other_optical_frequencies_cm-1": [-329, -310, 92, 176, 187, 249, 379, 526, 1413, 1654, 1715, 3407, 3414, 3486], "highest_polar_longitudinal_frequency_cm-1": 3522}, "structure": {"cell": {"a": 8.525}, "sites": [["Na", "4a", 0, 0, 0], ["Fe", "4b", 0.5, 0.5, 0.5], ["N", "8c", 0.25, 0.25, 0.25], ["H", "32f", 0.3191, 0.3191, 0.3191], ["F", "24e", 0.2727, 0, 0]], "relaxed_in": "r²SCAN+U (U = 2.5 eV on Fe)", "starting_structure": "a calculated one from the Materials Project"}, "ground_state": {"method": "r²SCAN+U", "program": "dft", "energy_above_hull_meV_per_atom": 5, "magnetic_order": "antiferromagnetic"}, "notes_on_the_results": {"notes": ["The static permittivity is too unsure to count as a result. A vibration at Γ is imaginary, at 329i cm⁻¹, so in r²SCAN+U the crystal would distort, unless zero-point motion or heat holds it. The ions' response holds only at a minimum. Moving the atoms along the vibration at 329i cm⁻¹ would lower the space group to I4/m, R-3 or C2/m, or further, depending on how its components are combined. As calculated, the static permittivity would be 7.29.", "The lowest optical vibration's kinetic energy is 96% H, and the highest one's 92% H.", "The structure's symmetry forbids piezoelectricity.", "For comparison, the crystal was relaxed again and calculated wholly in PBEsol, with a U of 3.5 eV on Fe. Its volume there is 0.8% larger. Its gap on the k-mesh is then 3.11 eV. That gives a mean electronic permittivity of 2.32 and no firm static one, with the lowest vibration at 307i cm⁻¹. That relaxation, and any run in PBEsol with phonons or Berry phases, count in this record's times, but not in its values."]}, "run_times": {"this_property": ["r²SCAN+U finite-difference Γ-point phonons with their ground state (36 atoms, 36 k-points, spin-polarised): 99 s on 16 vCPUs (AMD EPYC).", "r²SCAN+U single point with Berry-phase polarisation, 5 runs (36 atoms, 48 k-points, spin-polarised): 11 to 29 s each on 4 vCPUs (AMD EPYC), summing to 2.0 min.", "r²SCAN+U single point with Berry-phase polarisation, 12 runs (36 atoms, 48 k-points, spin-polarised): 10 to 24 s each on 16 vCPUs (AMD EPYC), summing to 3.0 min.", "HSE06 single point (36 atoms, 8 k-points, spin-polarised): 16 s on 16 vCPUs (AMD EPYC).", "HSE06 DFPT permittivity and Born charges with their ground state (36 atoms, 8 k-points, further k-points of its own for the field's response, spin-polarised): 3.8 min on 16 vCPUs (AMD EPYC).", "PBEsol+U single point (36 atoms, 36 k-points, spin-polarised): 13 s on 4 vCPUs (AMD EPYC).", "PBEsol+U relaxation, 2 runs (36 atoms, spin-polarised): 10 s (36 k-points, 7 steps) and 11 s (108 k-points, 2 steps) on 16 vCPUs (AMD EPYC).", "PBEsol+U single point with band energies, 2 runs (36 atoms, 108 k-points, spin-polarised): 9 s (bands at 15 k-points) and 15 s (bands at 65 k-points) on 16 vCPUs (AMD EPYC).", "PBEsol+U DFPT Γ-point phonons, permittivity and Born charges with their ground state (36 atoms, 36 k-points, further k-points of its own for the field's response, spin-polarised): 69 s on 16 vCPUs (AMD EPYC).", "Together these used 3.0 vCPU-hours."]}}